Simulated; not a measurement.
{"material": "amorphous Hf₅₈Ta₂₈Zr₉Al₅ oxide", "family": "amorphous high-κ oxides", "design": {"base": "Hf", "second": "Ta", "second_percent": 28, "third": "Al", "third_percent": 5, "fourth": "Zr", "fourth_percent": 9, "nitrogen": 0}, "nominal_atomic_percent": {"Al": 1.61, "Hf": 18.62, "O": 67.9, "Ta": 8.99, "Zr": 2.89}, "method": "One cell of this glass, which learned potentials quenched from the melt and DFT then relaxed. One cell's values scatter about the glass's. Springs kept the hot anions from pairing. So fast a quench leaves more disorder than a real glass has, and the composition may really crystallise or unmix. VASP then calculated the cells in r²SCAN+rVV10 at one k-point, without spin. A cell counts as relaxed if no force is over 0.15 eV/Å. A learned potential proposes how the ions follow a strain or a field, and directions in which it slides are pinned. That can leave one cell's modulus a fifth too high. The moduli are Voigt's averages, an upper bound. Neighbours are counted within 1.32 times the cation's usual distance to its three nearest anions, and their means are over the cations. The mean bond length averages each kind of bond's median. The formation energy is from the elements' crystals and molecules, whose runs had their own cutoff and k-meshes, with no correction. The electrons' responses are plain r²SCAN's. The spectrum is of independent electrons on a finer mesh, with the empty bands raised by HSE06's shift. Tauc's line is fitted where α is 30,000 to 200,000 per cm, and no gap is given where it ends well below the cells' lowest transitions. The index is at 633 nm, from ε∞ in a finite field, with that spectrum's dispersion.", "check_against_measurements": {"summary": "Against measurements on dense films and bulk glasses of oxides and oxynitrides, this method's mean error, and its root-mean-square error in a change, were: density 1% low and 5% (45 cases); Young's modulus 18% low and 21% (29 cases); index 1% high and 3% (34 cases); dielectric constant κ 3% low and 37% (76 cases); Tauc gap 13% low and 23% (31 cases, and 1 with no value). Over amorphous materials of all sorts, they were 1% high and 2% for 50 bond lengths, and 1% high and 13% for 53 coordination numbers. No formation energy or thermal conductivity was compared.", "properties": {"density": {"bar": "met", "least_change_taken_as_resolved": "12%"}, "Young's modulus": {"bar": "missed, with an error in a change of 21% (23% among films), against a bar of 11% and 64% for predicting no change", "least_change_taken_as_resolved": "26%"}, "refractive index": {"bar": "missed, with an error in a change of 4.1% among films, against a bar of 3.5% and 19% for predicting no change", "least_change_taken_as_resolved": "7%"}, "dielectric constant κ": {"bar": "missed, with an error in a change of 37% (45% among films), against a bar of 15% and 90% for predicting no change", "least_change_taken_as_resolved": "57%"}, "Tauc gap": {"bar": "missed, with an error in a change of 23%, against a bar of 9% and 39% for predicting no change", "least_change_taken_as_resolved": "26%"}, "mean bond length": {"bar": "missed, with an error in a change of 2.7% among films, against a bar of 2% and 22% for predicting no change", "least_change_taken_as_resolved": "4%"}, "mean coordination number": {"bar": "missed, with an error in a change of 13% (15% among films), against a bar of 10% and 69% for predicting no change", "least_change_taken_as_resolved": "17%"}}}, "atoms_in_the_cell": {"Al": 2, "Hf": 18, "O": 65, "Ta": 8, "Zr": 3}, "density_g_per_cm3": 8.349, "youngs_modulus_gpa": 128.257, "mean_coordination": 6.097, "mean_bond_length_angstrom": 2.06, "formation_energy_ev_per_atom": -3.494, "static_dielectric_constant": 19.411, "refractive_index": 2.104, "tauc_gap_ev": 4.911, "bulk_modulus_gpa": 129.652, "shear_modulus_gpa": 48.032, "electronic_dielectric_constant": 4.279, "hse06_gap_between_levels_at_gamma_ev": 4.663, "failures": [], "structure_from_the_learned_potential": {"cubic_cell_side_angstrom": 10.681, "positions_angstrom": {"Al": [[2.753, 0.007, 3.208], [10.061, 5.284, 10.08]], "Hf": [[2.87, 5.232, 0.34], [3.749, 5.72, 5.682], [0.182, 4.127, 2.71], [5.665, 0.195, 1.344], [8.311, 4.517, 5.112], [5.408, 2.304, 3.974], [1.625, 4.815, 8.043], [6.097, 3.241, 0.289], [5.188, 7.83, 0.702], [6.762, 2.428, 7.334], [7.616, 9.396, 6.735], [8.444, 8.427, 9.702], [10.435, 7.053, 5.524], [2.117, 7.312, 2.908], [0.261, 10.149, 5.368], [5.387, 5.294, 2.762], [8.503, 6.455, 2.277], [8.279, 0.791, 10.094]], "O": [[1.662, 2.625, 8.038], [2.806, 4.147, 6.384], [10.225, 4.015, 8.783], [0.661, 8.6, 4.015], [6.762, 3.037, 5.316], [10.143, 1.488, 9.704], [7.193, 9.862, 0.145], [9.376, 8.972, 5.963], [9.16, 3.148, 3.787], [4.902, 6.86, 4.328], [4.567, 4.41, 1.043], [0.836, 8.103, 1.573], [4.234, 0.909, 2.774], [3.265, 8.974, 3.139], [4.821, 1.734, 0.087], [5.054, 9.194, 7.589], [0.086, 3.091, 6.113], [10.431, 8.915, 9.244], [7.205, 2.325, 9.347], [6.389, 4.796, 9.629], [2.171, 6.467, 4.728], [7.368, 1.658, 1.043], [9.614, 5.124, 1.14], [4.488, 9.634, 0.364], [8.229, 10.175, 8.557], [3.892, 6.687, 1.937], [7.715, 7.778, 7.835], [8.722, 6.288, 9.468], [4.086, 1.779, 5.478], [3.243, 4.074, 9.355], [4.85, 1.921, 8.005], [1.154, 8.794, 6.638], [3.811, 6.809, 10.154], [1.733, 0.353, 9.869], [6.471, 0.509, 6.575], [1.604, 3.221, 3.748], [1.834, 0.56, 4.662], [9.59, 0.033, 1.129], [0.494, 5.968, 6.934], [4.485, 4.284, 4.263], [1.396, 0.111, 2.033], [6.616, 6.513, 1.514], [9.021, 8.021, 0.949], [7.287, 5.466, 3.703], [6.698, 8.793, 5.081], [1.986, 2.61, 0.44], [1.122, 5.647, 9.902], [8.665, 1.84, 7.196], [3.057, 6.427, 7.513], [2.73, 8.63, 8.825], [0.313, 0.464, 7.215], [2.903, 0.318, 7.735], [5.467, 6.33, 7.23], [7.539, 4.394, 7.226], [6.785, 0.892, 3.36], [5.901, 9.027, 2.401], [4.226, 9.916, 5.197], [6.252, 3.419, 2.408], [8.998, 8.041, 3.365], [10.037, 5.62, 3.86], [9.733, 0.026, 3.713], [1.64, 5.398, 1.99], [8.711, 6.244, 5.971], [10.254, 2.476, 1.623], [6.074, 7.528, 9.567]], "Ta": [[4.309, 7.599, 8.417], [10.135, 9.132, 2.298], [0.753, 1.226, 0.638], [5.169, 8.703, 4.093], [4.499, 0.28, 6.783], [1.241, 9.649, 8.37], [10.346, 2.326, 7.824], [7.088, 5.894, 8.3]], "Zr": [[3.165, 1.97, 9.331], [8.654, 1.482, 2.786], [1.984, 2.52, 5.479]]}}, "structure_relaxed_by_dft": {"cubic_cell_side_angstrom": 10.623, "positions_angstrom": {"Al": [[2.729, 10.615, 3.19], [10.017, 5.286, 10.06]], "Hf": [[2.85, 5.179, 0.365], [3.735, 5.672, 5.644], [0.169, 4.093, 2.746], [5.623, 0.243, 1.312], [8.291, 4.448, 5.108], [5.34, 2.301, 3.935], [1.621, 4.797, 8.0], [6.131, 3.281, 0.233], [5.133, 7.808, 0.707], [6.752, 2.36, 7.266], [7.55, 9.387, 6.686], [8.317, 8.388, 9.671], [10.344, 7.038, 5.548], [2.091, 7.247, 2.916], [0.241, 10.097, 5.339], [5.37, 5.263, 2.734], [8.44, 6.429, 2.309], [8.259, 0.79, 10.048]], "O": [[1.627, 2.606, 7.97], [2.783, 4.111, 6.352], [10.14, 4.002, 8.789], [0.649, 8.534, 4.005], [6.733, 3.001, 5.256], [10.113, 1.496, 9.656], [7.136, 9.841, 0.188], [9.304, 8.918, 5.935], [9.126, 3.103, 3.785], [4.848, 6.809, 4.278], [4.59, 4.4, 0.986], [0.832, 8.03, 1.557], [4.164, 0.939, 2.734], [3.242, 8.908, 3.083], [4.821, 1.774, 0.054], [5.069, 9.144, 7.51], [0.026, 3.204, 6.114], [10.344, 8.925, 9.203], [7.19, 2.294, 9.26], [6.492, 4.799, 9.49], [2.124, 6.415, 4.744], [7.356, 1.703, 1.016], [9.545, 5.106, 1.167], [4.433, 9.61, 0.352], [8.098, 10.128, 8.528], [3.839, 6.618, 1.911], [7.671, 7.773, 7.781], [8.733, 6.301, 9.384], [4.034, 1.786, 5.451], [3.23, 4.041, 9.286], [4.843, 1.876, 7.95], [1.116, 8.727, 6.602], [3.822, 6.733, 10.08], [1.747, 0.348, 9.836], [6.414, 0.513, 6.417], [1.573, 3.173, 3.782], [1.818, 0.538, 4.636], [9.541, 0.046, 1.118], [0.473, 5.993, 6.972], [4.447, 4.244, 4.224], [1.351, 0.078, 2.04], [6.572, 6.506, 1.523], [8.952, 7.985, 0.965], [7.247, 5.424, 3.718], [6.658, 8.698, 5.051], [1.997, 2.629, 0.47], [1.133, 5.621, 9.875], [8.636, 1.699, 7.102], [3.076, 6.364, 7.475], [2.748, 8.572, 8.749], [0.338, 0.493, 7.15], [2.863, 0.319, 7.68], [5.502, 6.27, 7.166], [7.613, 4.238, 7.156], [6.707, 0.863, 3.293], [5.864, 8.997, 2.37], [4.168, 9.884, 5.118], [6.227, 3.4, 2.382], [8.947, 8.002, 3.392], [9.947, 5.588, 3.919], [9.657, 0.019, 3.706], [1.62, 5.342, 2.016], [8.607, 6.174, 6.107], [10.198, 2.475, 1.624], [6.071, 7.563, 9.537]], "Ta": [[4.339, 7.531, 8.375], [10.086, 9.076, 2.281], [0.762, 1.235, 0.645], [5.134, 8.652, 4.05], [4.464, 0.26, 6.727], [1.242, 9.596, 8.329], [10.256, 2.346, 7.789], [7.217, 5.853, 8.09]], "Zr": [[3.174, 1.958, 9.282], [8.585, 1.469, 2.766], [1.95, 2.464, 5.525]]}}, "run_times": ["melt and quench on the learned potential PET-MAD-S 1.6 (with VASP's single points, to correct its pressure), 6 runs (96 to 100 atoms): 3,994 to 6,217 s each on 4 vCPUs (AMD EPYC, Intel Xeon).", "r²SCAN+rVV10 relaxation in VASP, 6 runs (96 to 100 atoms): 248 to 833 s each on 16 vCPUs (AMD EPYC, Intel Xeon).", "r²SCAN response to a field in VASP, 4 runs (96 to 100 atoms): 869 to 1,505 s each on 16 vCPUs (AMD EPYC, Intel Xeon).", "r²SCAN+rVV10 force constants in VASP, 4 runs (96 to 100 atoms): 396 to 1,139 s each on 16 vCPUs (AMD EPYC, Intel Xeon).", "r²SCAN+rVV10 elastic constants in VASP, with no result, 2 runs: 1,178 to 1,482 s each on 16 vCPUs (Intel Xeon).", "HSE06 levels in VASP, 4 runs (96 to 100 atoms): 171 to 218 s each on 16 vCPUs (AMD EPYC, Intel Xeon).", "r²SCAN optical spectrum in VASP, 4 runs (96 to 100 atoms): 606 to 792 s each on 16 vCPUs (AMD EPYC, Intel Xeon).", "r²SCAN+rVV10 elastic constants in VASP, 4 runs (96 to 100 atoms): 997 to 1,301 s each on 16 vCPUs (Intel Xeon)."]}